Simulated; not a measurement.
{"formula": "Ba2GaF8", "space_group": "P-1", "property": "orbital make-up of the electronic states", "method": {"name": "r²SCAN, with Löwdin's projections of the states", "program": "our DFT code", "known_error": "In our tests on 61 crystals, our DFT code and VASP agreed within 0.05 eV on a centre and 1 point on a share nine times in ten, but another choice of orbitals often changes a share by 10 to 60% of itself, and typically moves a centre by 0.1 eV, or by 0.3 for an early metal's d and 0.7 for a metal's p."}, "notes": ["Our DFT code projects the states on free atoms' orbitals, made orthogonal by Löwdin's method, and our own script averages over energy, so counts and shares are approximate.", "A shell's centre is the mean energy of the middle 80% of its filled states, over all its element's atoms, and its marks are the means around their 10% and 90% points. Its count includes its share of the bonds, so a formally empty shell has one too.", "What a shell has below the lowest energy that is counted, as in the 2s bands of N, O and F, is left out, so its count can be short.", "Energies are from the Fermi level, and states are counted down to −12 eV, or −17 for Ba 5p and Ga 4s. A shell may have gaps between its marks, so its centre is a mean and needn't be a level. Weight in a distant band can pull a mark far out, and the centre too.", "Densities of states are of both spins, and are converged to about 5%, except beside narrow peaks and in dips. Those at the Fermi level are averaged over about 0.1 eV, so beside a steep edge they take in its tail.", "The rest of the states lies in shells that aren't named, such as most elements' outer s, or in no orbital, as between the atoms. Most metals' empty p shells aren't projected on, so their neighbours' counts and shares take in part of that weight.", "The empty d shell of Ba is projected on for the shares, and not for the counts.", "The d shell of Ba is wide enough to take in part of the neighbours' states, so its weight at the Fermi level can be too high.", "These states are calculated without spin–orbit coupling, which would split Ba 5p.", "The remaining notes are on the crystal's structure and ground state.", "Without a U, r²SCAN can turn an insulating oxide or halide with moments into a metal.", "r²SCAN can give a metal moments that are too large, or that the real one lacks, and can choose the wrong order."], "values": {"filled_shells": {"Ba 5p": {"electrons_per_atom": 5.9, "centre_eV": -8.58, "lower_mark_eV": -8.8, "upper_mark_eV": -7.4}, "Ga 4s": {"electrons_per_atom": 0.4, "centre_eV": -4.82, "lower_mark_eV": -5.0, "upper_mark_eV": -4.6}, "Ga 4p": {"electrons_per_atom": 0.5, "centre_eV": -2.99, "lower_mark_eV": -4.2, "upper_mark_eV": -1.9}, "F 2p": {"electrons_per_atom": 5.7, "centre_eV": -1.5, "lower_mark_eV": -3.4, "upper_mark_eV": -0.5}}, "states_at_the_fermi_level_per_eV_per_atom": 0.61, "mean_states_per_eV_per_atom_in_ranges_from_the_fermi_level": {"−1.5 to 0 eV": 1.58, "−0.3 to 0 eV": 0.41, "0 to 0.3 eV": 0.29, "0 to 1.5 eV": 0.058}, "shares_at_the_fermi_level_percent": {"F 2p": 98, "Ba 5d": 1, "the rest": 1}, "states_at_the_fermi_level_per_eV_per_atom_of_its_element": {"Ba 5d": 0.025, "Ga 4s": 0.003, "Ga 4p": 0.007, "F 2p": 0.81}}, "structure": {"cell": {"a": 4.833, "b": 4.963, "c": 7.27, "alpha": 103.61, "beta": 105.49, "gamma": 94.97}, "sites": [["Ba", "2i", 0.294, 0.3308, 0.6906], ["Ga", "1a", 0, 0, 0], ["F", "2i", 0.0111, 0.7954, 0.7416], ["F", "2i", 0.1759, 0.7474, 0.1292], ["F", "2i", 0.3011, 0.7687, 0.5132], ["F", "2i", 0.3586, 0.2233, 0.0447]], "relaxed_in": "r²SCAN", "starting_structure": "a calculated one from the Alexandria database"}, "ground_state": {"method": "r²SCAN", "program": "our DFT code", "energy_above_hull_meV_per_atom": 68, "magnetic_order": "ferromagnetic"}, "notes_on_the_results": {"notes": ["Within 1.5 eV of the Fermi level the density of states, per eV and atom and averaged over about 0.1 eV, is highest (2.41) at −1.05 eV. It stays above half of that from −1.83 to −0.38 eV, which reaches beyond those 1.5 eV. Within 1.5 eV of the Fermi level it is lowest (0.000) at the upper end of that range.", "The remaining notes are on the crystal's structure and ground state.", "The ground state's Fermi level lies about 0.2 eV below a gap of about 7.4 eV, with 1 hole between them for every 11 atoms."]}, "run_times": {"this_property": ["Our DFT code, r²SCAN single point with density of states, 2 runs (11 atoms, 384 k-points, 1,960-point k-mesh for the density of states, spin-polarised): 1.9 to 2.2 min each on 16 vCPUs (AMD EPYC).", "Of these, the runs added for the analysis of the shells (methods run: r²SCAN) used 31 vCPU-minutes.", "Of these, the runs added for the analysis of the Fermi level (methods run: r²SCAN) used 35 vCPU-minutes.", "A calculation may also rest on runs that weren't added for it."]}}